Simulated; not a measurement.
{"formula": "CaBi2TeO8", "space_group": "Cmmm", "property": "relaxed structure and formation energy", "method": {"name": "r²SCAN", "program": "dft", "known_error": "On oxides and halides in our tests, it missed measured formation enthalpies by 0.07 eV per atom and volumes by 1% on average. Its competing phases and elements may have used any of our builds. Put on one zero, their energies agreed within 0.13 meV per atom in nine of ten, but about one magnetic run in fifty ended in another state."}, "notes": ["A learned potential took the relaxation's first steps, and DFT finished it. No distortion of lower symmetry was looked for, except any that an order of spins or orbitals brings, so the crystal may be unstable against one.", "The values with spin–orbit coupling rest on a further run, with no atom moved. All the others leave it out. In our tests on four compounds of Pb, formation energies lay 0.12 eV per atom below measured enthalpies on average without the coupling, and 0.03 below with it.", "The hull is built from a list of measured and predicted phases of these elements, in the same method. Most of those were relaxed by a learned potential and then loosely by DFT, which in a few left the potential's cell as it was.", "Without spin–orbit coupling, which lowers free atoms of Tl, Pb, Bi and Po, the cohesive energy is too high.", "The states at the Fermi level are averaged over about 0.1 eV.", "A label such as O1 counts that element's sites, in the structure's order.", "The formation energy is relative to fcc Ca, rhombohedral Bi, trigonal Te and O₂ molecules.", "Our list of phases has no other structure of this formula, so none was compared."], "caution": "Some of these results are doubtful; see the notes after them.", "structure": {"cell": {"a": 6.997, "b": 7.084, "c": 6.887}, "sites": [["Ca", "2a", 0, 0, 0], ["Bi", "4l", 0, 0.5, 0.2507], ["Te", "2d", 0, 0, 0.5], ["O", "4i", 0, 0.3189, 0], ["O", "4j", 0, 0.2787, 0.5], ["O", "8o", 0.1837, 0, 0.2908]], "relaxed_in": "r²SCAN", "before_relaxation": {"source": "a calculated one from the Alexandria database", "space_group": "Cmmm", "cell": {"a": 7.093, "b": 7.195, "c": 6.952}, "sites": [["Ca", "2a", 0, 0, 0], ["Bi", "4l", 0, 0.5, 0.2506], ["Te", "2d", 0, 0, 0.5], ["O", "4i", 0, 0.3172, 0], ["O", "4j", 0, 0.2786, 0.5], ["O", "8o", 0.1827, 0, 0.289]]}}, "values": {"formation_energy_eV_per_atom": -1.447, "energy_above_hull_meV_per_atom": 109, "cohesive_energy_eV_per_atom": 4.08, "band_gap_eV": 0.0, "states_at_fermi_level_per_eV_per_atom": 0.13, "unenhanced_sommerfeld_coefficient_mJ_per_K2_per_mol_of_atoms": 0.31, "density_g_per_cm3": 6.94, "volume_Å3_per_atom": 14.22, "magnetic_order": "none", "formation_energy_with_spin_orbit_eV_per_atom": -1.357, "band_gap_with_spin_orbit_eV": 0.0, "states_at_fermi_level_with_spin_orbit_per_eV_per_atom": 0.13, "dimensions_of_bonding": 3, "is_polar": false, "nearest_neighbours_Å": {"Te–O": 1.93, "Bi–O": 2.15, "Ca–O": 2.26}, "neighbours": {"Ca": "6 O (2 at 2.26 and 4 at 2.38 Å)", "Bi": "6 O (2 at 2.15, 2 at 2.23 and 2 at 2.33 Å) [BiO₆ octahedron, angles 73 to 101°]", "Te": "6 O (4 at 1.93 and 2 at 1.97 Å) [TeO₆ octahedron, angles 83 to 97°]", "O1": "2 Bi at 2.15 Å and 1 Ca at 2.26 Å", "O2": "1 Te at 1.97 Å and 2 Bi at 2.33 Å", "O3": "1 Te at 1.93 Å, 1 Bi at 2.23 Å and 1 Ca at 2.38 Å"}, "shortest_distances_of_other_pairs_Å": {"Bi–Bi": 3.43, "Ca–Bi": 3.9}, "lowest_mixture_of_other_formulas": [{"formula": "Bi6Te2O15", "space_group": "Pnma", "share_of_atoms": 0.639, "formation_energy_eV_per_atom": -1.293}, {"formula": "Ca3TeO6", "space_group": "P2_1/c", "share_of_atoms": 0.278, "formation_energy_eV_per_atom": -2.618, "structure_is_from": "the Materials Project"}, {"formula": "O2", "space_group": "C2/m", "share_of_atoms": 0.083, "formation_energy_eV_per_atom": -0.028, "structure_is_from": "the Materials Project"}], "energy_above_that_mixture_meV_per_atom": 109}, "notes_on_the_results": {"notes": ["Through its 6 O, Ca shares edges with 2 Te, and corners with 8 Bi. Through its 6 O, Bi shares edges with 2 Bi, and corners with 4 Ca and 4 Te. Through its 6 O, Te shares edges with 2 Ca, and corners with 8 Bi.", "No moments survive from a start with parallel spins.", "By the formula's charges, its Bi has a partly filled s shell, so in the real crystal those ions may split into two valences and open a gap. In our tests BaBiO₃, SrBiO₃ and BiO₂ were metals with one Bi site, but had gaps in lower forms with two."]}, "run_times": {"relaxation_and_ground_state": ["The learned potential PET-MAD, first guess at the structure, which DFT may not use (12 atoms): 10 s on 4 vCPUs (Intel Xeon).", "r²SCAN single point, 4 runs (12 atoms): from 8 s (108 k-points, light settings) to 22 s (500 k-points) on 4 vCPUs (AMD EPYC), summing to 52 s.", "r²SCAN relaxation (12 atoms, 216 k-points, 6 steps): 12 s on 16 vCPUs (AMD EPYC).", "r²SCAN single point with band energies (12 atoms, 256 k-points, bands at 215 k-points): 7 s on 16 vCPUs (Intel Xeon).", "r²SCAN single point with density of states (12 atoms, 108 k-points, 864-point k-mesh for the density of states): 8 s on 16 vCPUs (AMD EPYC).", "r²SCAN+SOC single point with density of states (12 atoms, 108 k-points, 864-point k-mesh for the density of states): 30 s on 16 vCPUs (AMD EPYC).", "Together these used 19 vCPU-minutes."]}}